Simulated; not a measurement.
{"material": "amorphous Zr₄₇Y₂₈La₁₈Hf₇ oxide", "family": "amorphous high-κ oxides", "design": {"base": "Zr", "second": "Y", "second_percent": 28, "third": "La", "third_percent": 18, "fourth": "Hf", "fourth_percent": 7, "nitrogen": 0}, "nominal_atomic_percent": {"Hf": 2.53, "La": 6.5, "O": 63.9, "Y": 10.11, "Zr": 16.97}, "method": "One cell of this glass, which learned potentials quenched from the melt and DFT then relaxed. One cell's values scatter about the glass's. Springs kept the hot anions from pairing. So fast a quench leaves more disorder than a real glass has, and the composition may really crystallise or unmix. VASP then calculated the cells in r²SCAN+rVV10 at one k-point, without spin. A cell counts as relaxed if no force is over 0.15 eV/Å. A learned potential proposes how the ions follow a strain or a field, and directions in which it slides are pinned. That can leave one cell's modulus a fifth too high. The moduli are Voigt's averages, an upper bound. Neighbours are counted within 1.32 times the cation's usual distance to its three nearest anions, and their means are over the cations. The mean bond length averages each kind of bond's median. The formation energy is from the elements' crystals and molecules, whose runs had their own cutoff and k-meshes, with no correction. The electrons' responses are plain r²SCAN's. The spectrum is of independent electrons on a finer mesh, with the empty bands raised by HSE06's shift. Tauc's line is fitted where α is 30,000 to 200,000 per cm, and no gap is given where it ends well below the cells' lowest transitions. The index is at 633 nm, from ε∞ in a finite field, with that spectrum's dispersion.", "check_against_measurements": {"summary": "Against measurements on dense films and bulk glasses of oxides and oxynitrides, this method's mean error, and its root-mean-square error in a change, were: density 1% low and 5% (45 cases); Young's modulus 18% low and 21% (29 cases); index 1% high and 3% (34 cases); dielectric constant κ 3% low and 37% (76 cases); Tauc gap 13% low and 23% (31 cases, and 1 with no value). Over amorphous materials of all sorts, they were 1% high and 2% for 50 bond lengths, and 1% high and 13% for 53 coordination numbers. No formation energy or thermal conductivity was compared.", "properties": {"density": {"bar": "met", "least_change_taken_as_resolved": "12%"}, "Young's modulus": {"bar": "missed, with an error in a change of 21% (23% among films), against a bar of 11% and 64% for predicting no change", "least_change_taken_as_resolved": "26%"}, "refractive index": {"bar": "missed, with an error in a change of 4.1% among films, against a bar of 3.5% and 19% for predicting no change", "least_change_taken_as_resolved": "7%"}, "dielectric constant κ": {"bar": "missed, with an error in a change of 37% (45% among films), against a bar of 15% and 90% for predicting no change", "least_change_taken_as_resolved": "57%"}, "Tauc gap": {"bar": "missed, with an error in a change of 23%, against a bar of 9% and 39% for predicting no change", "least_change_taken_as_resolved": "26%"}, "mean bond length": {"bar": "missed, with an error in a change of 2.7% among films, against a bar of 2% and 22% for predicting no change", "least_change_taken_as_resolved": "4%"}, "mean coordination number": {"bar": "missed, with an error in a change of 13% (15% among films), against a bar of 10% and 69% for predicting no change", "least_change_taken_as_resolved": "17%"}}}, "known_limit": "In the comparison with measurements, five of nine films with much La or Zr had a calculated κ of 1.6 to 1.8 times the measured one, though two of LaLuO₃ had a third too little. So a rise in κ that comes from adding either may not be real.", "atoms_in_the_cell": {"Hf": 2, "La": 7, "O": 65, "Y": 11, "Zr": 17}, "density_g_per_cm3": 5.699, "youngs_modulus_gpa": 119.042, "mean_coordination": 6.27, "mean_bond_length_angstrom": 2.246, "formation_energy_ev_per_atom": -3.757, "bulk_modulus_gpa": 107.651, "shear_modulus_gpa": 45.239, "failures": [], "structure_from_the_learned_potential": {"cubic_cell_side_angstrom": 11.273, "positions_angstrom": {"Hf": [[0.753, 6.435, 8.445], [3.786, 7.446, 10.52]], "La": [[6.3, 10.253, 8.766], [6.715, 0.298, 2.47], [4.156, 1.653, 6.912], [10.483, 9.928, 2.899], [11.002, 9.956, 7.106], [3.081, 8.868, 7.454], [9.662, 4.362, 10.086]], "O": [[9.423, 0.481, 6.596], [4.538, 6.745, 2.559], [10.719, 4.782, 7.826], [1.94, 6.72, 6.776], [0.08, 2.782, 5.957], [7.612, 3.403, 9.108], [6.023, 5.17, 7.216], [2.769, 5.577, 4.538], [4.823, 4.124, 2.169], [10.771, 6.415, 10.169], [4.041, 5.756, 9.091], [1.272, 4.556, 9.44], [2.771, 8.772, 0.386], [8.716, 6.082, 5.932], [10.362, 9.977, 9.484], [8.469, 10.165, 1.499], [1.553, 10.86, 2.561], [1.347, 8.945, 5.264], [5.036, 3.313, 10.133], [7.388, 4.393, 0.173], [10.782, 1.959, 2.804], [2.362, 3.482, 2.953], [8.054, 4.983, 2.942], [2.693, 2.756, 0.278], [0.076, 0.411, 0.136], [4.615, 8.679, 9.207], [0.166, 5.232, 4.847], [10.656, 7.555, 3.296], [5.802, 6.971, 11.177], [8.377, 1.946, 0.971], [8.318, 3.274, 6.545], [6.523, 6.356, 4.796], [4.893, 7.621, 6.329], [7.765, 6.634, 8.692], [2.485, 3.782, 6.742], [4.084, 0.698, 2.693], [2.81, 2.349, 8.919], [6.396, 2.358, 3.551], [11.18, 8.933, 0.645], [7.06, 7.747, 2.639], [10.417, 4.466, 1.109], [0.28, 0.018, 4.919], [9.268, 3.341, 4.307], [8.668, 0.36, 3.989], [10.697, 7.764, 7.785], [2.003, 7.665, 9.422], [7.399, 9.003, 7.034], [5.482, 9.672, 1.409], [8.769, 7.262, 0.542], [1.533, 10.347, 8.595], [3.441, 9.335, 3.592], [5.577, 1.114, 0.314], [2.667, 1.734, 4.829], [9.131, 9.111, 4.882], [7.675, 0.889, 9.68], [4.741, 3.554, 5.234], [2.994, 5.718, 0.306], [7.793, 9.437, 10.299], [2.67, 0.027, 0.123], [10.139, 2.209, 8.93], [4.546, 0.412, 8.848], [6.303, 10.149, 4.376], [6.796, 0.643, 6.977], [1.568, 6.713, 2.532], [3.461, 10.831, 6.198]], "Y": [[5.287, 8.166, 4.042], [8.628, 7.051, 3.932], [9.315, 7.964, 9.59], [6.928, 4.082, 4.932], [9.256, 11.223, 10.934], [11.035, 6.825, 1.119], [1.335, 1.557, 1.546], [6.245, 5.26, 9.464], [0.83, 2.863, 8.112], [6.358, 5.666, 1.717], [3.935, 5.516, 6.525]], "Zr": [[9.223, 3.392, 2.232], [6.933, 6.954, 6.79], [1.164, 7.025, 4.504], [10.135, 1.477, 4.778], [6.871, 2.478, 10.842], [1.039, 10.024, 10.583], [9.922, 4.516, 6.05], [3.529, 10.094, 1.719], [7.24, 8.562, 0.782], [3.87, 1.335, 10.463], [7.795, 10.478, 5.594], [3.129, 5.426, 2.347], [3.071, 4.218, 10.188], [8.35, 1.81, 7.91], [2.3, 10.842, 4.538], [1.714, 3.67, 4.921], [4.366, 2.579, 3.406]]}}, "structure_relaxed_by_dft": {"cubic_cell_side_angstrom": 11.259, "positions_angstrom": {"Hf": [[0.761, 6.411, 8.426], [3.769, 7.423, 10.512]], "La": [[6.281, 10.229, 8.758], [6.7, 0.288, 2.463], [4.17, 1.636, 6.913], [10.472, 9.942, 2.881], [10.936, 9.89, 7.034], [3.084, 8.86, 7.442], [9.659, 4.369, 10.067]], "O": [[9.405, 0.482, 6.595], [4.521, 6.746, 2.532], [10.707, 4.778, 7.817], [1.953, 6.73, 6.764], [0.082, 2.793, 5.956], [7.595, 3.402, 9.088], [6.033, 5.162, 7.205], [2.78, 5.573, 4.524], [4.825, 4.111, 2.188], [10.779, 6.414, 10.151], [4.028, 5.747, 9.07], [1.248, 4.538, 9.437], [2.751, 8.749, 0.384], [8.699, 6.089, 5.913], [10.349, 9.965, 9.439], [8.449, 10.138, 1.501], [1.544, 10.852, 2.567], [1.33, 8.966, 5.277], [5.033, 3.296, 10.118], [7.378, 4.389, 0.169], [10.749, 1.935, 2.803], [2.345, 3.462, 2.955], [8.058, 4.986, 2.944], [2.693, 2.762, 0.291], [0.071, 0.414, 0.128], [4.619, 8.65, 9.203], [0.176, 5.268, 4.853], [10.66, 7.583, 3.281], [5.782, 6.946, 11.167], [8.366, 1.926, 0.966], [8.326, 3.263, 6.522], [6.511, 6.354, 4.784], [4.907, 7.623, 6.335], [7.776, 6.612, 8.688], [2.472, 3.809, 6.754], [4.069, 0.668, 2.732], [2.807, 2.348, 8.919], [6.383, 2.35, 3.553], [11.151, 8.927, 0.602], [7.057, 7.73, 2.642], [10.413, 4.453, 1.107], [0.292, 0.063, 4.918], [9.29, 3.372, 4.297], [8.639, 0.377, 3.991], [10.674, 7.716, 7.762], [1.991, 7.682, 9.403], [7.436, 9.006, 7.046], [5.454, 9.631, 1.422], [8.75, 7.234, 0.54], [1.521, 10.354, 8.544], [3.395, 9.278, 3.597], [5.569, 1.109, 0.33], [2.683, 1.742, 4.848], [9.159, 9.128, 4.902], [7.656, 0.877, 9.664], [4.74, 3.554, 5.248], [2.984, 5.702, 0.292], [7.78, 9.425, 10.289], [2.657, 0.023, 0.137], [10.116, 2.218, 8.939], [4.518, 0.389, 8.852], [6.296, 10.11, 4.368], [6.768, 0.662, 6.962], [1.556, 6.676, 2.51], [3.517, 10.808, 6.165]], "Y": [[5.273, 8.148, 4.034], [8.64, 7.065, 3.924], [9.308, 7.955, 9.575], [6.921, 4.086, 4.934], [9.247, 11.194, 10.912], [11.033, 6.816, 1.108], [1.317, 1.561, 1.541], [6.24, 5.253, 9.451], [0.826, 2.837, 8.106], [6.357, 5.654, 1.724], [3.945, 5.51, 6.523]], "Zr": [[9.209, 3.384, 2.226], [6.937, 6.954, 6.785], [1.188, 7.041, 4.488], [10.113, 1.491, 4.785], [6.869, 2.469, 10.832], [1.039, 10.01, 10.52], [9.916, 4.532, 6.031], [3.501, 10.055, 1.728], [7.21, 8.533, 0.774], [3.865, 1.334, 10.47], [7.778, 10.486, 5.588], [3.126, 5.403, 2.333], [3.067, 4.206, 10.153], [8.334, 1.814, 7.907], [2.303, 10.849, 4.54], [1.715, 3.682, 4.926], [4.353, 2.563, 3.433]]}}, "run_times": ["melt and quench on the learned potential PET-MAD-S 1.6 (with VASP's single points, to correct its pressure), 6 runs (97 to 102 atoms): 6,697 to 12,566 s each on 4 vCPUs (AMD EPYC).", "r²SCAN+rVV10 relaxation in VASP, 6 runs (97 to 102 atoms): 419 to 1,106 s each on 16 vCPUs (AMD EPYC, Intel Xeon).", "r²SCAN response to a field in VASP, 4 runs (97 to 102 atoms): 1,887 to 3,678 s each on 16 vCPUs (AMD EPYC, Intel Xeon).", "r²SCAN+rVV10 force constants in VASP, 4 runs (97 to 102 atoms): 744 to 1,149 s each on 16 vCPUs (AMD EPYC).", "r²SCAN+rVV10 elastic constants in VASP, 6 runs (97 to 102 atoms): 1,375 to 1,992 s each on 16 vCPUs (AMD EPYC, Intel Xeon).", "HSE06 levels in VASP, 4 runs (97 to 102 atoms): 373 to 691 s each on 16 vCPUs (AMD EPYC, Intel Xeon).", "r²SCAN optical spectrum in VASP, 4 runs (97 to 102 atoms): 933 to 1,239 s each on 16 vCPUs (AMD EPYC)."]}